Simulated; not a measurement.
{"formula": "ZrTi2Rh2In3", "space_group": "Amm2", "property": "relaxed structure and formation energy", "method": {"name": "r²SCAN", "program": "dft", "known_error": "On alloys and other crystals with few anions or none in our tests, it missed measured formation enthalpies by 0.05 eV per atom and volumes by 1.5% on average. Its competing phases and elements may have used any of our builds. Put on one zero, their energies agreed within 0.13 meV per atom in nine of ten, but about one magnetic run in fifty ended in another state."}, "notes": ["A learned potential took the relaxation's first steps, and DFT finished it. No distortion of lower symmetry was looked for, except any that an order of spins or orbitals brings, so the crystal may be unstable against one.", "The hull is built from a list of measured and predicted phases of these elements, in the same method. Most of those were relaxed by a learned potential and then loosely by DFT, which in a few left the potential's cell as it was.", "In our tests the cohesive energies of 22 transition metals missed by 0.4 eV per atom on average, and a compound carries its elements' errors in proportion.", "The states at the Fermi level are averaged over about 0.1 eV.", "A label such as In1 counts that element's sites, in the structure's order.", "Our list of phases has no other structure of this formula, so none was compared."], "values": {"formation_energy_eV_per_atom": -0.58, "energy_above_hull_meV_per_atom": 22, "cohesive_energy_eV_per_atom": 4.72, "band_gap_eV": 0.0, "states_at_fermi_level_per_eV_per_atom": 0.37, "unenhanced_sommerfeld_coefficient_mJ_per_K2_per_mol_of_atoms": 0.87, "density_g_per_cm3": 8.29, "volume_Å3_per_atom": 18.45, "magnetic_order": "none", "dimensions_of_bonding": 3, "is_polar": true, "nearest_neighbours_Å": {"Ti–Rh": 2.67, "Zr–Rh": 2.75, "Rh–In": 2.79}, "neighbours": {"Zr": "4 Rh at 2.75 Å, 6 In (2 at 3.02 and 4 at 3.14 Å) and 2 Zr at 3.16 Å", "Ti": "4 Rh (2 at 2.67 and 2 at 2.70 Å), 6 In (2 at 2.96, 2 at 3.10 and 2 at 3.11 Å) and 2 Ti at 3.16 Å", "Rh": "4 Ti (2 at 2.67 and 2 at 2.70 Å), 2 Zr at 2.75 Å, 3 In (1 at 2.79, 1 at 2.91 and 1 at 2.93 Å) and 2 Rh at 3.16 Å", "In1": "2 Rh at 2.93 Å, 4 In (2 at 2.95 and 2 at 3.16 Å), 2 Zr at 3.02 Å and 4 Ti at 3.11 Å", "In2": "2 Rh at 2.79 and 2.91 Å, 4 In (1 at 2.95, 1 at 3.06 and 2 at 3.16 Å), 4 Ti (2 at 2.96 and 2 at 3.10 Å) and 2 Zr at 3.14 Å"}, "shortest_distances_of_other_pairs_Å": {"Zr–Ti": 3.79}, "lowest_mixture_of_other_formulas": [{"formula": "Ti3Rh2In3", "space_group": "P-62m", "share_of_atoms": 0.667, "formation_energy_eV_per_atom": -0.554, "structure_is_from": "the Materials Project"}, {"formula": "Zr3Rh2In3", "space_group": "P-62m", "share_of_atoms": 0.333, "formation_energy_eV_per_atom": -0.697, "structure_is_by_analogy": true}], "energy_above_that_mixture_meV_per_atom": 22}, "structure": {"cell": {"a": 3.162, "b": 12.727, "c": 7.336}, "sites": [["Zr", "2a", 0, 0, 0], ["Ti", "4d", 0, 0.2101, 0.3669], ["Rh", "4e", 0.5, 0.1709, 0.0815], ["In", "2b", 0.5, 0, 0.3501], ["In", "4e", 0.5, 0.12, 0.6947]], "relaxed_in": "r²SCAN", "before_relaxation": {"source": "a calculated one from the Open Quantum Materials Database", "space_group": "Amm2", "cell": {"a": 3.151, "b": 12.84, "c": 7.382}, "sites": [["Zr", "2a", 0, 0, 0], ["Ti", "4d", 0, 0.2097, 0.3697], ["Rh", "4e", 0.5, 0.1717, 0.0843], ["In", "2b", 0.5, 0, 0.3513], ["In", "4e", 0.5, 0.1202, 0.6964]]}}, "notes_on_the_results": {"notes": ["The formation energy is relative to ω-Zr (lower in r²SCAN than its usual form), ω-Ti (lower in r²SCAN than its usual form), fcc Rh and tetragonal In.", "No lower state came from starting with parallel or opposed spins."]}, "run_times": {"relaxation_and_ground_state": ["The learned potential PET-MAD, first guess at the structure, which DFT may not use (8 atoms): 16 s on 4 vCPUs (AMD EPYC).", "r²SCAN single point, 8 runs (8 atoms): from 13 s (210 k-points, light settings) to 29 s (600 k-points) on 4 vCPUs (AMD EPYC), summing to 2.9 min.", "r²SCAN single point, 4 runs (16 atoms, 128 k-points, spin-polarised, light settings): 14 to 20 s each on 16 vCPUs (AMD EPYC), summing to 71 s.", "r²SCAN relaxation (8 atoms, 240 k-points, 5 steps): 10 s on 16 vCPUs (AMD EPYC).", "r²SCAN single point with band energies (8 atoms, 288 k-points, bands at 256 k-points): 17 s on 16 vCPUs (AMD EPYC).", "Together these used 39 vCPU-minutes."]}}